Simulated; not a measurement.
{"formula": "KMgH3", "space_group": "Pm-3m", "property": "band gap under pressure", "method": {"name": "r²SCAN, from cells of slightly less and more volume with the shape and atoms relaxed, at 0 K", "program": "dft", "known_error": "In our tests of r²SCAN on nine mostly stiff crystals without moments, the gap's dE/d ln V was on average 1.0 eV from the measured one and its dE/dP 7 meV per GPa, though a soft crystal's error per GPa can be many times that."}, "notes": ["The remaining notes are on the crystal's structure and ground state.", "The gap in r²SCAN is typically 20 to 30% too narrow, by our tests."], "caution": "The crystal's structure or ground state is in some doubt; see the notes after the results.", "values": {"gap_slope_with_pressure_meV_per_GPa": 98.5, "gap_slope_with_log_volume_eV": -3.7, "least_direct_gap_slope_with_log_volume_eV": -5.37, "hydrostatic_bulk_modulus_GPa": 37.5}, "structure": {"cell": {"a": 3.992}, "sites": [["K", "1a", 0, 0, 0], ["Mg", "1b", 0.5, 0.5, 0.5], ["H", "3c", 0, 0.5, 0.5]], "relaxed_in": "r²SCAN", "starting_structure": "a measured one from the Crystallography Open Database"}, "ground_state": {"method": "r²SCAN", "program": "dft", "energy_above_hull_meV_per_atom": 0, "band_gap_eV": 3.2, "magnetic_order": "none"}, "notes_on_the_results": {"notes": ["With 2% less and more volume (steps of 0.02 in ln V), and the shape and atoms relaxed, the pressure changes by +0.78 and −0.72 GPa, which is a bulk modulus of 37.5 GPa.", "The r²SCAN gap changes by +75 meV when squeezed and by −73 meV when stretched, so dE/d ln V is −3.70 eV and dE/dP is 98.5 meV per GPa.", "The least direct gap changes by +108 meV when squeezed and by −107 meV when stretched, so its dE/d ln V is −5.37 eV and its dE/dP is 143.3 meV per GPa.", "The remaining notes are on the crystal's structure and ground state.", "Learned potentials relaxed some other structures of this formula and put them higher, and DFT didn't calculate them, so one may still be lower."]}, "run_times": {"this_property": ["r²SCAN relaxation in a fixed cell, 3 runs (5 atoms, 686 k-points, 1 step): 5 to 7 s each on 4 vCPUs (AMD EPYC), summing to 17 s.", "r²SCAN single point with band energies, 3 runs (5 atoms, 128 k-points): from 6 s (bands at 29 k-points) to 6 s (bands at 37 k-points) on 4 vCPUs (AMD EPYC), summing to 18 s.", "Together these used 2.3 vCPU-minutes."]}}